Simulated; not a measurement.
{"formula": "MnGaBrCl4", "space_group": "C2/m", "property": "electric field gradients and quadrupole couplings", "method": {"name": "r²SCAN+U+rVV10 (U = 1.7 eV on Mn)", "program": "dft", "known_error": "In our tests on 74 crystals, none a known magnet or with a U, 83 quadrupole couplings lay typically 10% from the measured ones, but small ones can be far off, and in four salts with nearly degenerate d orbitals Fe's Mössbauer splittings were mostly 1.6 to 3 times too large."}, "notes": ["The gradients are for atoms at rest. Vzz is the tensor's principal value of largest size. A coupling is the size of eQVzz/h, for the isotope's tabulated quadrupole moment Q (Stone, IAEA, INDC(NDS)-0833, 2021). A site's number counts its element's sites in the structure's order.", "The gradients are those of the magnetic state, whose order, uneven filling of the orbitals or slight distortion can give a site a gradient or an asymmetry that the structure's symmetry forbids. Where it makes a site's atoms differ, the largest is given. An NQR line leaves out the hyperfine field of that order, which would split it.", "The remaining notes are on the crystal's structure and ground state.", "In our tests on five chlorides and bromides, the gap in r²SCAN with a U was up to 1.5 eV too narrow.", "r²SCAN+U+rVV10 can choose the wrong magnetic order, or give one to a crystal that really has none."], "caution": "Some of these results are doubtful; see the notes after them.", "values": {"sites": {"Mn": {"Vzz_1e21_V_per_m2": -3.45, "asymmetry": 0.85, "isotope": "55Mn", "quadrupole_coupling_size_MHz": 27.6, "highest_NQR_line_MHz": 7.47}, "Ga": {"Vzz_1e21_V_per_m2": -5.4, "asymmetry": 0.32, "isotope": "69Ga", "quadrupole_coupling_size_MHz": 22.3, "highest_NQR_line_MHz": 11.3}, "Br": {"Vzz_1e21_V_per_m2": -17.2, "asymmetry": 0.31, "isotope": "79Br", "quadrupole_coupling_size_MHz": 128, "highest_NQR_line_MHz": 65.1}, "Cl1": {"Vzz_1e21_V_per_m2": 20.0, "asymmetry": 0.0, "Vzz_axis": "towards a neighbouring Ga", "isotope": "35Cl", "quadrupole_coupling_size_MHz": 39.5, "highest_NQR_line_MHz": 19.7}, "Cl2": {"Vzz_1e21_V_per_m2": 19.1, "asymmetry": 0.05, "Vzz_axis": "towards a neighbouring Ga", "isotope": "35Cl", "quadrupole_coupling_size_MHz": 37.7, "highest_NQR_line_MHz": 18.9}, "Cl3": {"Vzz_1e21_V_per_m2": 14.7, "asymmetry": 0.69, "Vzz_axis": "towards a neighbouring Ga", "isotope": "35Cl", "quadrupole_coupling_size_MHz": 29.0, "highest_NQR_line_MHz": 15.6}}}, "structure": {"cell": {"a": 12.105, "b": 7.089, "c": 10.352, "beta": 116.9}, "sites": [["Mn", "4i", 0.0418, 0, 0.1837], ["Ga", "4i", 0.3879, 0, 0.6503], ["Br", "4i", 0.1674, 0, 0.0458], ["Cl", "4i", 0.301, 0, 0.7885], ["Cl", "4i", 0.2733, 0, 0.4158], ["Cl", "8j", -0.0154, 0.2557, 0.3045]], "relaxed_in": "r²SCAN+U+rVV10 (U = 1.7 eV on Mn)", "starting_structure": "a calculated one from the Alexandria database"}, "ground_state": {"method": "r²SCAN+U+rVV10", "program": "dft", "energy_above_hull_meV_per_atom": 54, "magnetic_order": "antiferromagnetic"}, "notes_on_the_results": {"notes": ["By Löwdin's projections, Cl1's p orbital along the axis of Vzz holds 1.59 electrons, and the two across it 1.91 each on average; Cl2's p orbital along the axis of Vzz holds 1.63 electrons, and the two across it 1.92 each on average; Cl3's p orbital along the axis of Vzz holds 1.65 electrons, and the two across it 1.90 each on average. These counts move charge from anions to cations, so they compare only between sites with like neighbours, and to about 0.03 electron. In our tests such counts followed large changes of a gradient, but not always those of about 10%.", "Where the asymmetry is near 1, Vzz's sign and axis say little.", "The remaining notes are on the crystal's structure and ground state.", "The crystal's relaxation moved far from the starting structure."]}, "run_times": {"this_property": ["r²SCAN+U+rVV10 single point with electric field gradients (14 atoms, 96 k-points, spin-polarised): 89 s on 16 vCPUs (Intel Xeon).", "r²SCAN+U+rVV10 single point (14 atoms, 96 k-points, spin-polarised): 72 s on 16 vCPUs (Intel Xeon).", "Together these used 43 vCPU-minutes."]}}